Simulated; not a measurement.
{"stack_from_the_bottom_up": "C54 TiSi2(001) | about 15 O atoms per nm² | Mo(110)", "subject": "The electrical resistance and the adhesion of a join that holds foreign atoms, such as an etch, a precursor or the air leaves, as at the floor of a via in a chip's wiring.", "series": ["C54 TiSi2(001) | about 15 O atoms per nm² | another conductor (what changes is that conductor, and with it the match of the lattices)", "Mo(110) | about 15 O atoms per nm² | another conductor (what changes is that conductor, and with it the match of the lattices)", "O between C54 TiSi2(001) and Mo(110) (what changes is its amount)"], "method": {"structure": "Plane-wave PAW r²SCAN in our DFT code, at 0 K, with a smooth cutoff centred on 540 eV and no spin–orbit coupling. The slab has 148 atoms and 78 Å², with vacuum beyond it and a dipole correction. Its crystals share one plane lattice, at which each bulk was relaxed along the normal. Each lead's outer planes keep that bulk's spacing, and the upper ones move as one block. The rest was relaxed with 12 k-points in the plane and 0.2 eV of Gaussian smearing, without spin.", "search": "The learned potentials PET-MAD-XS and PET-MAD proposed forms, in 3,960 relaxations and short anneals. Those varied each crystal's translation and twin, the foreign atoms' places, those of a compound's unlike atoms, and the number of each lead's atoms at its face (by whole formula units), which come from or go to its bulk. The first, independent searches ended 0.12, 0.37, 0.57 and 0.82 J/m² over PET-MAD's lowest, and others went on from their forms, so a lower one may well exist. r²SCAN relaxed 12 forms, and the lowest that kept both leads' crystals whole is given, whose start PET-MAD had put 0.03 J/m² over its own. The faces, their orientation and the repeat were chosen, and the foreign atoms were kept at the join and from forming a gas's molecules, so their loss wasn't tried.", "resistance": "Landauer transmission at zero bias between two semi-infinite perfect crystals, from plane-wave PAW DFT in our DFT code, in r²SCAN, PBEsol and LAK (the meta-GGA of Lebeda, Aschebrock and Kümmel), all on one structure. The junction's potential comes from a slab of 263 atoms, with about 15 Å or more of each crystal, k-points that span 38 Å or more, a Gaussian smearing of 0.1 eV and no search for lower electronic states. Each crystal's potential comes from a bulk run of its own. The plane waves fade out smoothly around 540 eV in r²SCAN, 510 eV in PBEsol and 570 eV in LAK. The conductance per area, G, is averaged over the electrons' energies at 300 K, with the atoms at rest, and is summed over 62 inequivalent k-points in r²SCAN, on a fixed mesh of 12×10. With G₁ and G₂ the perfect crystals' ballistic conductances, the specific resistance is 1/G − (1/G₁ + 1/G₂)/2, a formula that takes the arriving electrons' directions to be randomised. 1 fΩ m² is 10⁻¹⁵ Ω m².", "adhesion": "The work of separation is the least that was found for a cut at the join, with the foreign atoms free to take any place on either face, so a fast crack may need more. The leads' atoms only relax after each such move, though that can rebuild a face. None comes from or goes to the bulk on parting, so the faces keep any vacancies of the join. The potentials relaxed 878 partings, and r²SCAN their best 5. Those came from two independent searches, whose works agreed within 0.01 J/m². They tried other places for the foreign atoms only in cuts that ran among them or within about a plane of the nearest, though then from any depth, and only relaxed the other cuts. Since that had left out the cut between the two conductors, two more searches tried other places there too, in 1,410 partings. r²SCAN relaxed 6 of those, and none was over 0.01 J/m² lower. Each half keeps the stack's plane lattice, and was shaken and relaxed by r²SCAN, with no other search for reconstructions. The energies are single points with 24 k-points and 0.15 eV of smearing, extrapolated to none, each with a search for lower electronic states, which tries other magnetic orders in r²SCAN only. PBEsol and RPBE use r²SCAN's structures, scaled evenly to their own mean volume of the two leads."}, "checks_and_errors": {"resistance": "This method missed its lab check. On sharp joins of 27 pairs of elemental metals, the main method differed from the resistances measured in cold, mostly sputtered multilayers by a factor of 1.8 on average, with 16 too high, and several off by over threefold. A magnet counted by a quarter of the sum of its two spins' resistances. Without the 4 pairs that mix most in those samples the mean factor was 1.6. Where two pairs' measurements differ by over 75%, it ordered them rightly 83% of the time. Through a layer of h-BN it was many orders of magnitude under the one measurement, whose transferred sheet may not have been in clean contact. We found no usable measurement for a conducting liner, a residue or a compound's join. As a second code, SIESTA with TBtrans repeated 88 of our smaller junctions in PBEsol, on the same structures and by the same formula. Of those, 53 had a liner or residue, and 81 were drawn at random. It gave no result on 2 more. It hadn't finished 2 more. Our DFT code's whole resistance differed from SIESTA's by a median 1.9%, and by at most 17%.", "adhesion": "Works of adhesion missed our lab check, on 12 similar pairs, nearly all with Cu. Clean cells at 0 K differed from the measurements, most of which were made hot, by 99% of their size on average (10 too high).", "our_tests_of_these_stacks": "In 12 stacks, longer leads with refined k-points moved the resistance by under 4%, but by 9% through graphene. In eight, denser k-points moved the work by under 1%. The structure is far less sure. Nearly tied forms have differed twofold in resistance. In ten such joins a repeat of 1.6 to 2 times the area, with nearly the same amount, changed the resistance by a median 11% and by up to 33%. It changed the work by a median 11% and by up to 43%, except that the weakest join's doubled. Those changes include any misses of the searches. In 12 drawn at random, a search of twice the effort from another seed ended over 0.01 J/m² lower twice and higher twice, by up to 0.09 J/m² (about 4% of a typical work). ", "limits": "A join with foreign atoms is in the lowest form that was found with the conductors' faces free to rearrange, and not as a process would leave it. Leads of one conductor are aligned or twinned, so their clean join has no ordinary grain boundary and little or no resistance, whereas two conductors' has its own. The repeat is too small for wide islands. Semilocal functionals can make an oxide or a halide conduct too well."}, "layers_in_r²SCAN": {"lower TiSi2": {"crystal": "C54", "axes_of_its_indices_A": [4.8, 8.2, 8.5], "surface_cells": 4, "principal_strains_in_the_plane_percent": [1.0, -1.9], "strain_along_the_normal_percent": 0.0}, "O": {"atoms": {"O": 12}, "atoms_per_nm2": 15.4, "range_of_their_heights_A": 1.4}, "upper Mo": {"crystal": "bcc", "surface_cells": 11, "principal_strains_in_the_plane_percent": [2.0, -1.0], "strain_along_the_normal_percent": -0.5, "least_angle_between_its_closest_rows_and_those_of_the_crystal_below_deg": 13}, "atoms_added_to_the_lower_and_the_upper_lead's_perfect_face": [18, 3]}, "resistance": {"by_method": {"r²SCAN": {"specific_resistance_fOhm_m2": 7.96, "conductance_per_fOhm_m2": 0.1072, "perfect_crystal's_ballistic_conductance_per_fOhm_m2": {"lower TiSi2": 0.532, "upper Mo": 1.15}, "percent_of_channels_reflected": {"lower TiSi2": 79.9, "upper Mo": 90.7}, "percent_that_must_reflect_for_want_of_a_channel_at_the_same_wavevector_of_this_cell": {"lower TiSi2": 0.0, "upper Mo": 54.0}, "change_in_the_resistance_on_every_other_k_point_percent": -1.0}, "PBEsol": {"specific_resistance_fOhm_m2": 6.98, "conductance_per_fOhm_m2": 0.1199, "perfect_crystal's_ballistic_conductance_per_fOhm_m2": {"lower TiSi2": 0.531, "upper Mo": 1.19}, "percent_of_channels_reflected": {"lower TiSi2": 77.4, "upper Mo": 89.9}, "percent_that_must_reflect_for_want_of_a_channel_at_the_same_wavevector_of_this_cell": {"lower TiSi2": 0.0, "upper Mo": 55.0}, "change_in_the_resistance_on_every_other_k_point_percent": 0.0}, "LAK": {"specific_resistance_fOhm_m2": 8.7, "conductance_per_fOhm_m2": 0.09907, "perfect_crystal's_ballistic_conductance_per_fOhm_m2": {"lower TiSi2": 0.534, "upper Mo": 1.1}, "percent_of_channels_reflected": {"lower TiSi2": 81.5, "upper Mo": 91.0}, "percent_that_must_reflect_for_want_of_a_channel_at_the_same_wavevector_of_this_cell": {"lower TiSi2": 0.0, "upper Mo": 51.0}, "change_in_the_resistance_on_every_other_k_point_percent": -0.4}}, "range_across_methods_as_percent_of_their_mean": 21.9, "what_it_adds_to_a_via_of_10_by_10_nm_in_r²SCAN_ohm": 79.6}, "adhesion": {"the weakest cut": {"work_of_separation_J_m2": {"r²SCAN": 0.82, "PBEsol": 0.81, "RPBE": 0.35}, "O_atoms_on_each_half": {"lower": 12, "upper": 0}, "outer_layers_of_each_relaxed_half_ending_at_its_face": {"lower": "8 Si + 4 Ti / 12 O + 6 Ti + 3 Si (over 1.3 Å)", "upper": "11 Mo / 9 Si + 3 Mo"}, "work_functions_of_the_parted_faces_in_r²SCAN_eV": {"lower half": 4.95, "upper half": 4.44}}}, "other_low_forms": [{"r²SCAN_energy_over_the_given_form_J_m2": 0.007, "atoms_added_to_the_lower_and_the_upper_lead's_perfect_face": [18, 5], "r²SCAN_specific_resistance_fOhm_m2": 8.61, "spin": "Unlike the given form's, its transmission has moments of up to 0.3 μB."}, {"r²SCAN_energy_over_the_given_form_J_m2": 0.021, "atoms_added_to_the_lower_and_the_upper_lead's_perfect_face": [18, 5], "r²SCAN_specific_resistance_fOhm_m2": 6.29}], "with_copper_for_comparison": {"Cu(111) | about 15 O atoms per nm² | Cu(111)": {"specific_resistance_fOhm_m2": {"r²SCAN": 2.24, "PBEsol": 2.09, "LAK": 2.35}, "work_of_separation_J_m2": {"r²SCAN": 0.81, "PBEsol": 0.86}, "notes": ["On parting, 12 Cu of the leads moved by over 1 Å (up to 3.9), and the work includes whatever that rebuilding gains."]}}, "bonds_and_charges_in_r²SCAN": {"O": {"its_atoms": {"O": {"atoms": 12}}, "their_neighbours": {"O-O": {"shortest_A": 2.4}, "O-Si": {"shortest_A": 1.6, "within_2.12_A": {"for_each_atom": 0.8, "mean_A": 1.67}}, "O-Ti": {"shortest_A": 1.8, "within_2.53_A": {"for_each_atom": 2.2, "mean_A": 2.04}}, "O-Mo": {"shortest_A": 2.22, "within_2.53_A": {"for_each_atom": 0.2, "mean_A": 2.27}}}, "the_leads'_atoms_within_its_range_of_heights": {"Ti": {"atoms": 4}, "Si": {"atoms": 2}}, "the_leads'_atoms_that_it_touches_beyond_that_range": {"Ti": {"atoms": 6}, "Si": {"atoms": 1}, "Mo": {"atoms": 2}}}, "the leads' deeper relaxed planes": {"lower TiSi2": {"Si": {"atoms": 16}, "Ti": {"atoms": 8}}, "upper Mo": {"Mo": {"atoms": 22}}}}, "notes": ["From the bottom up, the repeat's layers of atoms around the O are 8 Si + 4 Ti / 8 Si + 4 Ti / 12 O + 6 Ti + 3 Si (over 2.0 Å) / 9 Si + 3 Mo, with 2.2, 2.7 and 3.1 Å between their mean heights. The plane there that the fewest bonds between the leads' atoms cross has 6% as many as in the lower crystal, counting a bond as fading from 2.8 to 3.12 Å.", "On parting, 2 Ti + 1 Si of the leads moved by over 1 Å (up to 2.1), and the work includes whatever that rebuilding gains."], "structure": {"about": "The relaxed slab. Its first 24 atoms and its next 22 are perfect crystal, which the lower and the upper lead continue.", "cell_A": [[8.2254, 0.0, 0.0], [0.3277, 9.4739, 0.0], [0.0, 0.0, 39.0]], "atoms_A": [["Si", 5.824, 9.444, 8.63], ["Si", 1.466, 2.339, 8.63], ["Si", 5.661, 4.707, 8.63], ["Si", 1.63, 7.076, 8.63], ["Si", 2.729, 0.03, 8.63], ["Si", 6.923, 2.398, 8.63], ["Si", 2.893, 4.767, 8.63], ["Si", 7.087, 7.135, 8.63], ["Ti", 4.195, 2.368, 8.623], ["Ti", 0.164, 4.737, 8.623], ["Ti", 4.359, 7.105, 8.623], ["Ti", 0.0, 0.0, 8.623], ["Si", 5.072, 8.319, 6.5], ["Si", 0.713, 1.214, 6.5], ["Si", 4.908, 3.582, 6.5], ["Si", 0.877, 5.951, 6.5], ["Si", 3.481, 1.155, 6.5], ["Si", 7.676, 3.523, 6.5], ["Si", 3.645, 5.892, 6.5], ["Si", 7.84, 8.26, 6.5], ["Ti", 6.21, 1.184, 6.507], ["Ti", 2.179, 3.553, 6.507], ["Ti", 6.374, 5.921, 6.507], ["Ti", 2.343, 8.29, 6.507], ["Mo", 4.748, 0.096, 29.695], ["Mo", 5.585, 2.68, 29.695], ["Mo", 6.422, 5.263, 29.695], ["Mo", 7.26, 7.847, 29.695], ["Mo", 7.769, 0.957, 29.695], ["Mo", 0.381, 3.541, 29.695], ["Mo", 1.218, 6.125, 29.695], ["Mo", 2.055, 8.709, 29.695], ["Mo", 2.564, 1.818, 29.695], ["Mo", 3.402, 4.402, 29.695], ["Mo", 4.239, 6.986, 29.695], ["Mo", 3.565, 9.139, 31.912], ["Mo", 4.075, 2.249, 31.912], ["Mo", 4.912, 4.833, 31.912], ["Mo", 5.749, 7.417, 31.912], ["Mo", 6.259, 0.527, 31.912], ["Mo", 7.096, 3.11, 31.912], ["Mo", 7.933, 5.694, 31.912], ["Mo", 0.545, 8.278, 31.912], ["Mo", 1.054, 1.388, 31.912], ["Mo", 1.891, 3.972, 31.912], ["Mo", 2.728, 6.555, 31.912], ["Si", 0.931, 5.99, 15.169], ["Si", 5.104, 8.239, 15.005], ["Si", 0.714, 1.179, 14.911], ["Si", 4.882, 3.404, 15.025], ["Si", 7.736, 8.194, 14.973], ["Si", 3.493, 1.052, 15.053], ["Si", 7.663, 3.387, 15.082], ["Si", 3.623, 5.954, 14.997], ["Ti", 2.368, 8.343, 15.115], ["Ti", 6.175, 1.034, 15.233], ["Ti", 2.206, 3.419, 15.227], ["Ti", 6.367, 5.915, 15.063], ["Si", 3.716, 8.254, 12.899], ["Si", 7.556, 1.121, 12.893], ["Si", 3.545, 3.519, 12.945], ["Si", 7.777, 5.878, 12.918], ["Si", 0.954, 8.332, 12.924], ["Si", 4.843, 1.204, 12.954], ["Si", 0.824, 3.598, 12.96], ["Si", 4.982, 5.944, 12.902], ["Ti", 2.117, 1.183, 12.851], ["Ti", 6.292, 3.565, 12.933], ["Ti", 2.234, 5.93, 12.924], ["Ti", 6.447, 8.273, 12.822], ["Si", 2.969, 7.136, 10.775], ["Si", 6.838, 0.048, 10.749], ["Si", 2.812, 2.425, 10.768], ["Si", 7.012, 4.773, 10.787], ["Si", 1.705, 9.428, 10.766], ["Si", 5.587, 2.338, 10.788], ["Si", 1.551, 4.702, 10.778], ["Si", 5.732, 7.045, 10.751], ["Ti", 4.115, 0.005, 10.784], ["Ti", 0.087, 2.376, 10.792], ["Ti", 4.273, 4.725, 10.788], ["Ti", 0.243, 7.105, 10.779], ["Mo", 1.036, 1.346, 22.988], ["Mo", 1.831, 3.939, 22.951], ["Mo", 2.774, 6.547, 23.143], ["Mo", 3.555, 9.145, 23.049], ["Mo", 4.013, 2.24, 23.107], ["Mo", 4.909, 4.805, 23.063], ["Mo", 5.825, 7.437, 23.023], ["Mo", 6.2, 0.559, 23.164], ["Mo", 7.085, 3.098, 22.898], ["Mo", 7.959, 5.736, 23.036], ["Mo", 0.59, 8.261, 23.087], ["Mo", 7.763, 0.967, 25.263], ["Mo", 0.377, 3.532, 25.2], ["Mo", 1.231, 6.11, 25.287], ["Mo", 2.061, 8.707, 25.265], ["Mo", 2.545, 1.817, 25.265], ["Mo", 3.38, 4.387, 25.259], ["Mo", 4.275, 6.974, 25.276], ["Mo", 4.727, 0.093, 25.294], ["Mo", 5.598, 2.708, 25.253], ["Mo", 6.435, 5.261, 25.259], ["Mo", 7.272, 7.853, 25.27], ["Mo", 6.261, 0.533, 27.477], ["Mo", 7.093, 3.112, 27.463], ["Mo", 7.93, 5.687, 27.466], ["Mo", 0.544, 8.278, 27.48], ["Mo", 1.051, 1.392, 27.468], ["Mo", 1.883, 3.966, 27.472], ["Mo", 2.725, 6.549, 27.478], ["Mo", 3.568, 9.138, 27.475], ["Mo", 4.072, 2.252, 27.477], ["Mo", 4.909, 4.826, 27.477], ["Mo", 5.747, 7.411, 27.479], ["Ti", 4.43, 5.918, 17.301], ["Ti", 3.531, 8.625, 19.067], ["O", 2.312, 6.283, 18.429], ["O", 2.271, 8.514, 17.301], ["O", 6.34, 3.035, 18.155], ["Ti", 1.793, 1.053, 17.199], ["O", 8.128, 7.552, 17.895], ["Si", 3.419, 4.247, 21.051], ["Si", 4.231, 7.039, 21.118], ["Ti", 2.129, 4.248, 18.689], ["Si", 8.372, 4.699, 20.739], ["Si", 5.225, 9.293, 21.01], ["Si", 0.645, 2.472, 20.673], ["Si", 6.917, 1.463, 18.543], ["Si", 6.19, 5.513, 21.01], ["Ti", 4.326, 2.476, 17.32], ["O", 5.883, 0.776, 17.317], ["O", 4.878, 7.652, 18.05], ["Si", 1.341, 7.092, 17.314], ["O", 0.1, 1.339, 17.724], ["O", 0.354, 4.472, 18.046], ["Si", 7.775, 7.498, 20.871], ["O", 6.318, 5.485, 17.088], ["O", 2.319, 2.946, 17.212], ["Si", 1.835, 9.031, 21.01], ["O", 3.377, 1.022, 18.486], ["Mo", 2.99, 1.659, 20.578], ["Mo", 7.287, 0.578, 20.813], ["Si", 7.239, 4.118, 17.251], ["Si", 5.44, 2.279, 21.068], ["Ti", 6.525, 8.28, 17.278], ["Mo", 1.846, 6.436, 20.703], ["O", 4.035, 4.334, 18.154]]}, "run_times": ["r²SCAN relaxation of a bulk crystal, in our DFT code (6 atoms): 31 s on 16 vCPUs (AMD EPYC).", "r²SCAN relaxation of a bulk crystal, in our DFT code (1 atoms): 4 s on 8 vCPUs (AMD EPYC).", "r²SCAN relaxation of the bulk crystals on their common plane lattice, in our DFT code (6 atoms): 53 s on 16 vCPUs (AMD EPYC).", "search for the stack's forms with the learned potentials PET-MAD-XS and PET-MAD, 13 runs (142 to 149 atoms): 1,682 to 5,786 s each on 16 vCPUs (AMD EPYC, Intel Xeon).", "r²SCAN relaxation of the stack, in our DFT code, 11 runs (147 to 150 atoms): 764 to 4,268 s each on 32 vCPUs (AMD EPYC, AMD EPYC 9755, Intel Xeon).", "r²SCAN single point of a strained bulk crystal, in our DFT code, 2 runs (1 to 6 atoms): 31 to 200 s each on 16 vCPUs (AMD EPYC, Intel Xeon).", "r²SCAN relaxation of the stack, in our DFT code (148 atoms): 50 s on one H100.", "r²SCAN single point, in our DFT code, 3 runs (148 to 150 atoms): 140 to 188 s each on one H100.", "search for the weakest cut with the learned potentials PET-MAD-XS and PET-MAD, 4 runs (148 atoms): 344 to 1,177 s each on 16 vCPUs (AMD EPYC, Intel Xeon).", "r²SCAN relaxation of one of the parted halves, in our DFT code, 22 runs (61 to 87 atoms): 121 to 1,216 s each on 16 vCPUs (AMD EPYC, Intel Xeon, Intel Xeon 6975P-C).", "r²SCAN single point, in our DFT code (81 atoms): 3,529 s on 16 vCPUs (AMD EPYC 9755).", "PBEsol relaxation of a bulk crystal, in our DFT code (6 atoms): 34 s on 16 vCPUs (AMD EPYC).", "PBEsol relaxation of a bulk crystal, in our DFT code (1 atoms): 7 s on 8 vCPUs (AMD EPYC).", "PBEsol single point, in our DFT code, 2 runs (67 to 81 atoms): 306 to 2,608 s each on 16 vCPUs (AMD EPYC, Intel Xeon).", "RPBE relaxation of a bulk crystal, in our DFT code (6 atoms): 42 s on 16 vCPUs (AMD EPYC).", "RPBE relaxation of a bulk crystal, in our DFT code (1 atoms): 6 s on 8 vCPUs (AMD EPYC).", "RPBE single point, in our DFT code, 2 runs (67 to 81 atoms): 1,026 to 2,427 s each on 16 vCPUs (Intel Xeon).", "r²SCAN single point, in our DFT code, in which at least one calculation stopped for want of memory: 311 s on 16 vCPUs (AMD EPYC 9R45).", "r²SCAN single point, in our DFT code (67 atoms): 1,057 s on 32 vCPUs (AMD EPYC 9755).", "PBEsol single point, in our DFT code (148 atoms): 47 s on one H100.", "RPBE single point, in our DFT code (148 atoms): 54 s on one H100.", "r²SCAN transmission in our DFT code, 3 runs (263 to 265 atoms): 135 to 300 s each on one H100.", "PBEsol transmission in our DFT code (263 atoms): 124 s on one H100.", "LAK transmission in our DFT code (263 atoms): 150 s on one H100."]}